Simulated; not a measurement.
{"formula": "Cs4PtAs2", "space_group": "R-3m", "property": "band gap", "method": {"name": "HSE06, without phonons or spin–orbit coupling", "program": "dft", "known_error": "In our one test on a magnet of a 4d or 5d metal HSE06's gap was about 2 eV wider than the measured one, and in 44 magnetic insulators of 3d metals it missed by 0.7 eV on average."}, "notes": ["Whether the gap is direct is judged in the zone of the magnetic cell, which is twice as large as the crystal's primitive cell and folds its bands.", "HSE06 with spin–orbit coupling isn't set up here for magnets.", "Spin–orbit coupling, which is left out, may change this gap.", "The remaining notes are on the crystal's structure and ground state.", "The magnetic orders were compared without spin–orbit coupling, which is strong on Pt, and can change which is lowest.", "r²SCAN+rVV10 can choose the wrong magnetic order, or give one to a crystal that really has none."], "caution": "Some of these results are doubtful; see the notes after them.", "values": {"band_gap_eV": 0.94, "gap_type": "indirect", "least_direct_gap_eV": 1.02, "band_gap_with_spin_orbit_eV": null, "sizes_of_the_largest_moments_within_atomic_spheres_μB": {"Pt": 0.52, "As": 0.2}}, "structure": {"cell": {"a": 6.095, "c": 28.328}, "sites": [["Cs", "6c", 0, 0, 0.2112], ["Cs", "6c", 0, 0, 0.368], ["Pt", "3a", 0, 0, 0], ["As", "6c", 0, 0, 0.0828]], "relaxed_in": "r²SCAN+rVV10", "starting_structure": "a calculated one from the Open Quantum Materials Database"}, "ground_state": {"method": "r²SCAN+rVV10", "program": "dft", "energy_above_hull_meV_per_atom": 4, "band_gap_eV": 0.47, "band_gap_with_spin_orbit_eV": 0.35, "magnetic_order": "antiferromagnetic"}, "notes_on_the_results": {"notes": ["HSE06 can hold up moments and open a false gap in a compound of a 4d or 5d metal that is really a metal, as many ruthenates and molybdates are.", "The remaining notes are on the crystal's structure and ground state.", "A non-collinear magnetic order, of which none was calculated, is likely to be lower."]}, "run_times": {"this_property": ["HSE06 single point with band energies (14 atoms, 12 k-points, bands at 6 k-points, spin-polarised): 81 s on 32 vCPUs (Intel Xeon).", "HSE06 single point (14 atoms, 12 k-points, spin-polarised): 21 s on 32 vCPUs (Intel Xeon).", "Together these used 54 vCPU-minutes."]}}